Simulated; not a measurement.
{"formula": "Li2BiS3", "space_group": "P-1", "property": "effective masses", "method": {"name": "r²SCAN without spin–orbit coupling or phonons, as the bare bands' conductivity masses, averaged over each edge's carriers at 300 K", "program": "The DFT code and BoltzTraP2 26.3.1", "known_error": "Without spin–orbit coupling, masses in compounds of Tl, Pb, Bi, Po or At can be far off, and in our tests on two lead chalcogenides were about four times the measured ones or more."}, "notes": ["A carrier's mass is the harmonic mean over directions.", "The distance to the next band is the least at one k-point, among the states within 0.1 eV of the edge.", "Spin–orbit coupling on its heavy atoms can change the masses markedly.", "Coordinates of k are in the reciprocal axes of the conventional cell.", "The remaining notes are on the crystal's structure and ground state.", "Without spin–orbit coupling, the gap in r²SCAN of a compound of Pb, Bi or Po can be far wider than the real one, as it is in PbTe and Bi₂Te₃.", "With spin–orbit coupling a gap in r²SCAN is usually too narrow, so it needn't be nearer the real one than the gap without."], "caution": "The crystal's structure or ground state is in some doubt; see the notes after the results.", "values": {"electron_mass_mₑ": 0.38, "electron_masses_by_direction_mₑ": {"at 7° from a": 0.13, "at 15° from the normal to the ac plane": 3.8, "at 7° from the normal to the ab plane": 10}, "electron_density_of_states_mass_mₑ": 1.9, "effective_density_of_conduction_states_at_300_K_per_cm3": 6.7e+19, "conduction_bottom_at": "zone-boundary point k = (0.5, 0, 0)", "distance_to_the_next_conduction_band_eV": 0.48, "hole_mass_mₑ": 0.66, "hole_masses_by_direction_mₑ": {"at 6° from [1−1−1]": 0.36, "at 10° from [1−11]": 0.64, "at 16° from [11−1]": 4.6}, "hole_density_of_states_mass_mₑ": 1.5, "effective_density_of_valence_states_at_300_K_per_cm3": 4.5e+19, "valence_top_at": "near k = (0.31, 0.05, 0.28)", "distance_to_the_next_valence_band_eV": 0.43}, "structure": {"cell": {"a": 5.88, "b": 6.78, "c": 7.365, "alpha": 78.26, "beta": 69.19, "gamma": 73.48}, "sites": [["Li", "2i", 0.1006, 0.115, 0.2956], ["Li", "2i", 0.2353, 0.6963, 0.0369], ["Bi", "2i", 0.3246, 0.2766, 0.5912], ["S", "2i", 0.1165, 0.7427, 0.3785], ["S", "2i", 0.1542, 0.3731, -0.002], ["S", "2i", 0.4467, 0.9002, 0.7521]], "relaxed_in": "r²SCAN", "starting_structure": "a calculated one from the Alexandria database"}, "ground_state": {"method": "r²SCAN", "program": "dft", "energy_above_hull_meV_per_atom": 46, "magnetic_order": "none"}, "notes_on_the_results": {"notes": ["The remaining notes are on the crystal's structure and ground state.", "Learned potentials relaxed some other structures of this formula and put them higher, and DFT didn't calculate them, so one may still be lower."]}, "run_times": {"this_property": ["r²SCAN single point with band energies, 5 runs (12 atoms, 36 k-points): from 6 s (bands at 106 k-points) to 20 s (bands at 320 k-points) on 16 vCPUs (Intel Xeon), summing to 53 s.", "r²SCAN single point with band energies (12 atoms, 36 k-points, bands at 1 k-point): 12 s on 4 vCPUs (Intel Xeon).", "BoltzTraP2, band interpolation and Boltzmann transport (12 atoms, 3 bands, 613 irreducible k-points): 6 s on 4 vCPUs (Intel Xeon).", "Together these used 15 vCPU-minutes."]}}